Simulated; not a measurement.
{"formula": "Ba2Fe3F10", "space_group": "P2_1/c", "property": "surface energy and band edges", "of": {"face": "(1 0 -2)", "termination": "0.5 F (out of 2 F), with half a plane of F at 0.14 Å, half a plane of Fe at 1.11 Å, Ba at 1.95 Å, half a plane of F at 2.07 Å, 1.5 F (out of 2 F) at 2.20 Å and 4 F at 2.49 Å beneath it as cut"}, "method": {"name": "r²SCAN+U (U = 2.5 eV on Fe) on a slab", "program": "dft"}, "notes": ["The cut isn't flat, but goes round some atoms.", "The cut breaks 11.5 Ba–F (2.62 to 3.08 Å) and 4.9 Fe–F (2.02 to 2.05 Å) bonds per nm², for the two new faces together.", "In the slab, the orbitals that have a U started from the crystal's own filling. The free atoms were slightly shaken. The outer ions' other fillings weren't searched, and one may lie lower.", "The slab is bare and stoichiometric. A learned potential (PET-OMat) chose its cut and starting positions, from which r²SCAN+U relaxed it.", "The remaining notes are on the crystal's structure and ground state.", "In our tests on five chlorides and bromides, the gap in r²SCAN with a U was up to 1.5 eV too narrow. We have tested no fluoride, whose gap may be several eV too narrow.", "r²SCAN+U can choose the wrong magnetic order, or give one to a crystal that really has none."], "caution": "Some of these results are doubtful; see the notes after them.", "structure": {"cell": {"a": 7.893, "b": 6.265, "c": 18.545, "beta": 111.46}, "sites": [["Ba", "4e", 0.188, 0.0022, 0.284], ["Ba", "4e", 0.2165, 0.0172, 0.613], ["Fe", "4e", 0.0413, 0.007, 0.9226], ["Fe", "4e", 0.482, 0.0074, 0.822], ["Fe", "4e", 0.4925, 0.7426, 0.9988], ["F", "4e", 0.0068, 0.752, 0.6587], ["F", "4e", 0.0159, 0.7212, 0.507], ["F", "4e", 0.0459, 0.7242, 0.3508], ["F", "4e", 0.2246, 0.072, 0.7629], ["F", "4e", 0.2498, 0.0502, 0.1389], ["F", "4e", 0.3058, 0.0078, 0.482], ["F", "4e", 0.318, 0.0079, 0.9779], ["F", "4e", 0.4456, 0.7439, 0.2405], ["F", "4e", 0.4665, 0.737, 0.8865], ["F", "4e", 0.4876, 0.2227, 0.3898]], "relaxed_in": "r²SCAN+U (U = 2.5 eV on Fe)", "starting_structure": "a calculated one from the Materials Project", "slab": {"atoms": 120, "thickness_A": 14.0, "surface_cell": {"a": 6.26, "b": 19.47, "gamma": 90.0}}}, "values": {"surface_energy_J_per_m2": null, "ionisation_energy_eV": null, "electron_affinity_eV": null}, "ground_state": {"method": "r²SCAN+U", "program": "dft", "energy_above_hull_meV_per_atom": 0, "magnetic_order": "antiferromagnetic"}, "notes_on_the_results": {"notes": ["Those differ slightly, which adds to the error of any difference between the runs, and can by itself fail a check.", "The slab, or the cell that it's set against, may not have kept the crystal's state of spins and orbitals. So its figures are unreliable, and none is given as a value."], "on_the_method": {"known_error": "None applies, since it gives no value."}}, "run_times": {"this_property": ["The learned potential PET-OMat, first guess at the structure, which DFT may not use (120 atoms): 15 s on 4 vCPUs (Intel Xeon).", "The learned potential PET-OMat, screening and relaxations of candidate slabs, 6 runs: from 8 s (at most 96 atoms) to 4.0 min (at most 200 atoms, 3 faces) on 16 vCPUs, summing to 10 min.", "r²SCAN+U relaxation in a fixed cell, 4 runs (120 atoms, spin-polarised): from 15 min (16 k-points, 6 steps) to 33 min (6 k-points, cell with vacuum, 13 steps) on 16 vCPUs, summing to 86 min.", "r²SCAN+U single point, 5 runs (120 atoms, spin-polarised): from 2.9 min (16 k-points) to 13 min (8 k-points, cell with vacuum) on 16 vCPUs, summing to 30 min.", "r²SCAN+U relaxation in a fixed cell, with its SCF unconverged (120 atoms, 3 k-points, spin-polarised, cell with vacuum): 43 min on 16 vCPUs (AMD EPYC).", "r²SCAN+U relaxation in a fixed cell (120 atoms, 3 k-points, spin-polarised, cell with vacuum, 11 steps): 6.8 h on 32 vCPUs (Intel Xeon).", "r²SCAN+U single point, with its SCF unconverged, 4 runs (240 atoms, 8 k-points, spin-polarised, cell with vacuum): 2.7 to 14 h each on 32 vCPUs, summing to 34 h.", "r²SCAN+U single point, out of memory, 2 runs (240 atoms, 8 k-points, spin-polarised, cell with vacuum): 34 to 51 s each on 32 vCPUs (AMD EPYC).", "r²SCAN+U single point with band energies, 2 runs (120 atoms, bands at 1 k-point, spin-polarised): 59 s (4 k-points) and 82 s (8 k-points) on 16 vCPUs (AMD EPYC).", "HSE06 single point with band energies (120 atoms, 4 k-points, bands at 1 k-point, spin-polarised): 4.5 min on 32 vCPUs (AMD EPYC).", "Together these used 1362 vCPU-hours.", "These runs were for 5 cuts of its faces together."]}}